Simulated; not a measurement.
{"formula": "ZrCo3Ga2", "space_group": "P-3m1", "property": "relaxed structure and formation energy", "method": {"name": "r²SCAN", "program": "dft", "known_error": "On magnetic metals in our tests, it missed measured formation enthalpies by 0.08 eV per atom and volumes by 2% on average. Its competing phases and elements may have used any of our builds. Put on one zero, their energies agreed within 0.13 meV per atom in nine of ten, but about one magnetic run in fifty ended in another state."}, "notes": ["A learned potential took the relaxation's first steps, and DFT finished it. No distortion of lower symmetry was looked for, except any that an order of spins or orbitals brings, so the crystal may be unstable against one.", "The hull is built from a list of measured and predicted phases of these elements, in the same method. Most of those were relaxed by a learned potential and then loosely by DFT, which in a few left the potential's cell as it was.", "In our tests the cohesive energies of 22 transition metals missed by 0.4 eV per atom on average, and a compound carries its elements' errors in proportion.", "The states at the Fermi level are averaged over about 0.1 eV.", "A label such as Co1 counts that element's sites, in the structure's order.", "The formation energy is relative to ω-Zr (lower in r²SCAN than its usual form), ferromagnetic fcc Co (lower in r²SCAN than its usual form) and α-Ga.", "Our list of phases has no other structure of this formula, so none was compared.", "r²SCAN puts the magnetic metals Cr, Fe and Co too low in energy beside many of their compounds, so one that has been made can seem unstable, most of all where that element is among its competing phases. In our tests, the formation energies of CoSb, Co₂P, Zr₂Co, HfCo₂, FeGe, FeSi and Cr₃Si lay about 0.1 to 0.2 eV per atom above measured ones, but those of Pt's alloys with Cr or Fe (CrPt₃, FePt, FePt₃ and Fe₃Pt) lay about as far below.", "r²SCAN can give a metal moments that are too large, or that the real one lacks, and can choose the wrong order."], "caution": "Some of these results are doubtful; see the notes after them.", "values": {"formation_energy_eV_per_atom": -0.319, "energy_above_hull_meV_per_atom": 36, "cohesive_energy_eV_per_atom": 4.58, "band_gap_eV": 0.0, "states_at_fermi_level_per_eV_per_atom": 0.28, "unenhanced_sommerfeld_coefficient_mJ_per_K2_per_mol_of_atoms": 0.66, "density_g_per_cm3": 8.52, "volume_Å3_per_atom": 13.23, "magnetic_order": "antiferromagnetic", "kind_of_order_is_decided_in_this_method": true, "net_moment_μB_per_formula_unit": 0.0, "dimensions_of_bonding": 3, "is_polar": false, "nearest_neighbours_Å": {"Co–Ga": 2.44, "Zr–Co": 2.59}, "neighbours": {"Zr": "8 Co (3 at 2.59, 4 at 2.61 and 1 at 2.64 Å) and 6 Ga (3 at 2.97 and 3 at 3.01 Å)", "Co1": "5 Ga (1 at 2.44, 3 at 2.54 and 1 at 2.73 Å), 3 Zr at 2.61 Å and 6 Co (3 at 2.94 and 3 at 3.06 Å)", "Co2": "7 Ga (1 at 2.48, 3 at 2.55 and 3 at 2.60 Å), 1 Zr at 2.61 Å and 6 Co (3 at 2.89 and 3 at 2.94 Å)", "Co3": "4 Ga (3 at 2.58 and 1 at 2.60 Å), 4 Zr (3 at 2.59 and 1 at 2.64 Å) and 6 Co (3 at 2.99 and 3 at 3.06 Å)", "Ga1": "8 Co (6 at 2.58 and 2 at 2.73 Å) and 6 Zr at 3.01 Å", "Ga2": "8 Co (2 at 2.44 and 6 at 2.55 Å) and 6 Ga at 2.97 Å", "Ga3": "8 Co (1 at 2.48, 3 at 2.54 and 4 at 2.60 Å), 3 Ga at 2.97 Å and 3 Zr at 2.97 Å"}, "lowest_mixture_of_other_formulas": [{"formula": "Co2ZrGa", "space_group": "Fm-3m", "share_of_atoms": 0.533, "formation_energy_eV_per_atom": -0.434, "structure_is_from": "the Materials Project"}, {"formula": "ZrCo6Ga6", "space_group": "Immm", "share_of_atoms": 0.433, "formation_energy_eV_per_atom": -0.286, "structure_is_from": "Alexandria"}, {"formula": "Co", "share_of_atoms": 0.033}], "energy_above_that_mixture_meV_per_atom": 36}, "structure": {"cell": {"a": 4.212, "c": 10.331}, "sites": [["Zr", "2d", "1/3", "2/3", 0.1713], ["Co", "2c", 0, 0, 0.2639], ["Co", "2d", "1/3", "2/3", 0.4243], ["Co", "2d", "1/3", "2/3", 0.9161], ["Ga", "1a", 0, 0, 0], ["Ga", "1b", 0, 0, 0.5], ["Ga", "2d", "1/3", "2/3", 0.6643]], "relaxed_in": "r²SCAN", "before_relaxation": {"source": "a calculated one from the Alexandria database", "space_group": "P-3m1", "cell": {"a": 4.218, "c": 10.386}, "sites": [["Zr", "2d", "1/3", "2/3", 0.1716], ["Co", "2c", 0, 0, 0.2657], ["Co", "2d", "1/3", "2/3", 0.425], ["Co", "2d", "1/3", "2/3", 0.9172], ["Ga", "1a", 0, 0, 0], ["Ga", "1b", 0, 0, 0.5], ["Ga", "2d", "1/3", "2/3", 0.6652]]}}, "notes_on_the_results": {"notes": ["The relaxed crystal is itself among the listed phases, one from Alexandria.", "In its magnetic order, a distortion strains the crystal by up to 2.6% and shifts atoms by up to 0.04 Å, which is averaged out in the structure that is given.", "Its electrons could fill whole bands, but these overlap the next by at least 0.77 eV."]}, "run_times": {"relaxation_and_ground_state": ["The learned potential PET-OMat, first guess at the structure, which DFT may not use (12 atoms): 11 s on 4 vCPUs (Intel Xeon).", "r²SCAN single point, 41 runs: from 8 s (12 atoms, 400 k-points, light settings) to 11 min (24 atoms, 200 k-points, spin-polarised, light settings) on 4 vCPUs, summing to 68 min.", "r²SCAN single point, 2 runs (spin-polarised): 16 s (12 atoms, 576 k-points) and 23 s (24 atoms, 200 k-points, light settings) on 16 vCPUs (AMD EPYC).", "r²SCAN relaxation (12 atoms, 243 k-points, spin-polarised, 4 steps): 35 s on 4 vCPUs (Intel Xeon 6975P-C).", "r²SCAN relaxation, 3 runs (24 atoms, spin-polarised): from 31 s (126 k-points, 6 steps) to 44 s (162 k-points, 5 steps) on 16 vCPUs (AMD EPYC), summing to 1.9 min.", "r²SCAN single point, with its SCF unconverged, 3 runs (12 atoms, 400 k-points, spin-polarised, light settings): 8.6 to 12 min each on 4 vCPUs (Intel Xeon), summing to 33 min.", "r²SCAN single point, 2 runs (12 atoms, 400 k-points, spin-polarised, light settings): 1.9 to 2.2 min each on 16 vCPUs (AMD EPYC).", "r²SCAN single point (12 atoms, 400 k-points, spin-polarised, light settings): 4.9 min on 4 vCPUs (Intel Xeon 6975P-C).", "r²SCAN single point (12 atoms, 400 k-points, spin-polarised, light settings): 59 s on one H100 GPU.", "r²SCAN single point with band energies (24 atoms, 294 k-points, bands at 209 k-points, spin-polarised): 1.7 min on 16 vCPUs (AMD EPYC).", "Together these used 9.4 vCPU-hours and 59 s of an H100."]}}